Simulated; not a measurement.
{"formula": "LaFeGe2", "space_group": "P-1", "property": "orbital make-up of the electronic states", "method": {"name": "r²SCAN, with Löwdin's projections of the states", "program": "our DFT code", "known_error": "In our tests on 61 crystals, our DFT code and VASP agreed within 0.05 eV on a centre and 1 point on a share nine times in ten, but another choice of orbitals often changes a share by 10 to 60% of itself, and typically moves a centre by 0.1 eV, or by 0.3 for an early metal's d and 0.7 for a metal's p."}, "notes": ["Our DFT code projects the states on free atoms' orbitals, made orthogonal by Löwdin's method, and our own script averages over energy, so counts and shares are approximate.", "A shell's centre is the mean energy of the middle 80% of its filled states, over all its element's atoms, and its marks are the means around their 10% and 90% points. Its count includes its share of the bonds, so a formally empty shell has one too.", "Energies are from the Fermi level, and states are counted down to −12 eV, or −17 for La 5d, Ge 4s and Ge 4p. A shell may have gaps between its marks, so its centre is a mean and needn't be a level. Weight in a distant band can pull a mark far out, and the centre too.", "Densities of states are of both spins, and are converged to about 5%, except beside narrow peaks and in dips. Those at the Fermi level are averaged over about 0.1 eV, so beside a steep edge they take in its tail.", "The rest of the states lies in shells that aren't named, such as most elements' outer s, or in no orbital, as between the atoms. Most metals' empty p shells aren't projected on, so their neighbours' counts and shares take in part of that weight.", "The d shell of La is wide enough to take in part of the neighbours' states, so its weight in the filled states and at the Fermi level can be too high.", "The f shell of La is empty in the free atom, so its count is mixed in from other states, and its weight in the filled states and at the Fermi level depends much on the projection.", "The remaining notes are on the crystal's structure and ground state.", "r²SCAN puts the magnetic metals Cr, Fe and Co too low in energy beside many of their compounds, so one that has been made can seem unstable, most of all where that element is among its competing phases.", "A non-collinear magnetic order, of which none was calculated, may be lower.", "r²SCAN can give a metal moments that are too large, or that the real one lacks, and can choose the wrong order."], "structure": {"cell": {"a": 4.326, "b": 4.471, "c": 8.642, "alpha": 104.27, "beta": 90.05, "gamma": 90.25}, "sites": [["La", "2i", 0.2481, 0.1146, 0.2102], ["Fe", "2i", 0.2233, 0.3611, 0.6244], ["Ge", "2i", 0.2462, 0.4507, 0.909], ["Ge", "2i", 0.2699, 0.7862, 0.5003]], "relaxed_in": "r²SCAN", "starting_structure": "a calculated one from the Alexandria database"}, "values": {"filled_shells": {"La 5d": {"electrons_per_atom": 2.2, "centre_eV": -2.6, "lower_mark_eV": -8.3, "upper_mark_eV": -0.5}, "La 4f": {"electrons_per_atom": 0.2, "centre_eV": -1.67, "lower_mark_eV": -5.4, "upper_mark_eV": -0.3}, "Fe 3d": {"electrons_per_atom": 6.8, "centre_eV": -2.47, "lower_mark_eV": -4.1, "upper_mark_eV": -0.6}, "Ge 4s": {"electrons_per_atom": 1.4, "centre_eV": -8.81, "lower_mark_eV": -10.5, "upper_mark_eV": -4.7}, "Ge 4p": {"electrons_per_atom": 2.9, "centre_eV": -2.96, "lower_mark_eV": -6.4, "upper_mark_eV": -1.0}}, "states_at_the_fermi_level_per_eV_per_atom": 0.41, "mean_states_per_eV_per_atom_in_ranges_from_the_fermi_level": {"−1.5 to 0 eV": 0.65, "−0.3 to 0 eV": 0.43, "0 to 0.3 eV": 0.49, "0 to 1.5 eV": 0.6}, "shares_at_the_fermi_level_percent": {"Fe 3d": 45, "La 5d": 22, "Ge 4p": 20, "La 4f": 4, "Ge 4s": 3, "the rest": 5}, "states_at_the_fermi_level_per_eV_per_atom_of_its_element": {"La 5d": 0.36, "La 4f": 0.069, "Fe 3d": 0.74, "Ge 4s": 0.028, "Ge 4p": 0.16}}, "ground_state": {"method": "r²SCAN", "program": "our DFT code", "energy_above_hull_meV_per_atom": 45, "magnetic_order": "antiferromagnetic"}, "notes_on_the_results": {"notes": ["Within 1.5 eV of the Fermi level the density of states, per eV and atom and averaged over about 0.1 eV, is highest (1.08) at the lower end of that range. Within 1.5 eV of the Fermi level it is lowest (0.41) at −0.05 eV.", "The remaining notes are on the crystal's structure and ground state.", "The crystal's relaxation began in space group P2_1/m with 8 atoms in the primitive cell, and didn't keep that symmetry."]}, "run_times": {"this_property": ["Our DFT code, r²SCAN single point with density of states (16 atoms, 180 k-points, 968-point k-mesh for the density of states, spin-polarised): 2.8 min on 16 vCPUs (AMD EPYC)."]}}